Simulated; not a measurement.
{"formula": "Sn2O(CN2)", "space_group": "Pccn", "property": "point defect", "of": {"defect": "S on N's site"}, "method": {"name": "r²SCAN supercell at one k-point, searched from several starting structures in PBEsol, relaxed in VASP, given its energies by single points in our DFT code, corrected for its size, and set against HSE06's band edges", "program": "VASP 6.6.1 for the supercells' structures, with our DFT code for their energies, our DFT code for the band edges and the permittivity, and pydefect 0.10.1 for the correction", "known_error": "Twenty donors' levels were 0.15 eV from measured ones on average, but the seven deeper than 0.1 eV were 0.4 off and the worst 1.4; formation energies were 0.5 eV off for Schottky and Frenkel pairs, nearly all in halides, and a like calculation of neutral oxygen vacancies was 0.8 eV off. All those tests but the oxygen vacancies' had VASP's energies for the supercells, and not our DFT code's. The cells weren't relaxed again in our DFT code, which would usually change the energies only slightly."}, "notes": ["Charges from +1 to −1 were calculated, in a supercell of 96 atoms whose images lie 11.1 Å apart. There, at one mean-value k-point, away from Γ, VASP relaxed twelve defect structures with PBEsol, and then, with r²SCAN, the best at each charge that the defect held. A relaxation stops, often at its first step in the second functional, once it is predicted to gain under 4 meV more in the first or 8 meV in the second, and that gain is counted. One that runs out of steps may have up to 50 meV left. The size correction (after Kumagai and Oba) uses a static permittivity of 12 to 69 by axis.", "Only the nearest neighbours are listed, so longer bonds may be left out.", "The remaining notes are on the crystal's structure and ground state.", "The gap in r²SCAN is typically 20 to 30% too narrow, by our tests."], "caution": "Some of these results are doubtful; see the notes after them.", "values": {"host_band_gap_eV": 2.0, "stable_charges": [1, -1], "further_charges_may_be_stable": true, "transition_levels": [{"charges": "+1/-1", "above_valence_band_eV": 1.12, "below_conduction_band_eV": 0.88}], "formation_energy_with_fermi_level_at_valence_band_top_eV": {"+1": 1.48, "-1": 3.72}, "formation_energy_with_fermi_level_in_mid_gap_eV": 2.48, "growth_for_these_energies": {"chemical_potentials_from_elements_at_0_K_eV": {"S": -0.97, "N": 0.0}, "in_equilibrium_with": ["the phases into which the crystal would decompose, in its place", "elemental Sn", "solid SnS from the Materials Project"]}}, "structure": {"cell": {"a": 5.46, "b": 13.506, "c": 5.561}, "sites": [["Sn", "8e", 0.0476, 0.1505, 0.4651], ["C", "4a", 0, 0, 0], ["O", "4c", 0.25, 0.25, 0.2504], ["N", "8e", 0.1231, 0.0665, 0.0874]], "relaxed_in": "r²SCAN", "starting_structure": "a calculated one from the Materials Cloud three-dimensional crystals database, as copied in the data set Massive Atomic Diversity"}, "ground_state": {"method": "r²SCAN", "program": "our DFT code", "energy_above_hull_meV_per_atom": 78, "magnetic_order": "none"}, "notes_on_the_results": {"notes": ["Aligned by the mean electrostatic potential, HSE06's valence-band top lies 0.24 eV below r²SCAN's, and its conduction-band bottom 0.19 eV above r²SCAN's, whose gap is 1.56 eV with the supercell's settings. These values leave out spin–orbit coupling, which hardly changes the ground state's gap. Unless it is said below, a deep level stays put while those edges move, so its depth changes by that edge's shift.", "The formation energies and levels are from single points in our DFT code with r²SCAN, at the same k-point, on the structures that VASP relaxed: the perfect cell's and the defect's at charges of +1, 0 and −1. The elements' energies are our DFT code's too, as the chemical potentials are. The structures, the spins, the orbitals that decide which states count and the trapped electron's binding are VASP's. So are r²SCAN's own gap and band edges above.", "The level (+1/−1) is where those two charges cross, but the charge 0 may be stable between them, since the search for a trapped electron found only one that has at most a quarter of its orbital on any one atom, and whose depth this method can't give. Such a carrier can still be a small polaron that one atom shares with its neighbours. By r²SCAN or r²SCAN+rVV10, with the self-interaction taken out, most that we examined had over two thirds of their orbital on seven atoms. The charge of −1 may not be stable at all, since the state at a charge of 0 may lie lower.", "At a charge of +1, it has 1 C at 1.59 Å, where N had 1 C at 1.22 Å, and lies 0.5 Å off the site. At a charge of −1, it has 2 C at 2.41 to 3.14 Å and 4 Sn at 2.44 to 3.42 Å, where N had 2 C at 1.22 to 3.21 Å and 2 Sn at 2.23 to 2.42 Å, and lies 0.8 Å off the site, and one C atom has moved 1.1 Å away from the defect's site.", "By these energies the crystal can't form from N₂ and O₂ at 1000 K and 1 bar (−1.03 eV for N and −1.10 eV for O), so, of the growths that its competing phases allow, the one that needs the least of those gases is taken, whether or not it is the best. These energies put the crystal 73 meV per atom above its competing phases of other formulas, so it is taken as level with them, which narrows the chemical potentials' range or fixes them.", "These further numbers aren't settled. A state at a charge of 0 isn't counted, since a carrier might trap itself more deeply. If it is counted, then by r²SCAN's own states, at +1, 0 and −1, the metastable (+1/0) lies 0.63 eV below the conduction-band bottom. At a charge of 0 the search for a trapped electron found one that is bound by 0.76 eV, but only 22% of it lies on its leading atom. The distortion that traps the electron costs 0.71 eV, so that its light would peak at 0.53 eV.", "No growth is in equilibrium with so unstable a crystal. Its own atoms' chemical potentials are on average 0.07 eV higher than those that are used, and one element's may be many times that, which would shift the formation energies, but not the levels."]}, "run_times": {"this_property": ["Our DFT code, r²SCAN single point (24 atoms, 24 k-points): 17 s on 4 vCPUs (AMD EPYC).", "Our DFT code, HSE06 single point with band energies (24 atoms, 24 k-points, bands at 3 k-points): 3.6 min on 16 vCPUs (AMD EPYC).", "Our DFT code, r²SCAN single point with band energies (24 atoms, 64 k-points, bands at 4 k-points): 27 s on 4 vCPUs (AMD EPYC).", "Our DFT code, r²SCAN DFPT Γ-point phonons, permittivity and Born charges with their ground state (24 atoms, 40 k-points, further k-points of its own for the field's response): 1.8 min on 16 vCPUs (AMD EPYC).", "Our DFT code, r²SCAN DFPT Γ-point phonons with their ground state (24 atoms, 168 k-points): 3.5 min on 16 vCPUs (AMD EPYC).", "pydefect, finite-size charge corrections, 14 runs: 2 to 4 s each on 4 vCPUs, summing to 45 s.", "Our DFT code, r²SCAN single point, 4 runs (96 atoms, 1 k-point): from 91 s to 3.9 min (charged cell) on 4 vCPUs (Intel Xeon), summing to 11 min.", "Its runs, timed or not, include those on the perfect crystal, and any on an element, but not those behind its hull of competing phases."]}}